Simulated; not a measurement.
{"formula": "CaYNi2", "space_group": "R3m", "property": "optical response and colour of a metal", "method": {"name": "r²SCAN+rVV10", "program": "dft", "known_error": "In our tests on 21 metals, its reflectance near 633 nm missed the measured one by 4 percentage points in the median, but by 19 to 28 in copper, TiN and AuAl₂, and in an earlier test by 38 in VN."}, "notes": ["The spectrum is that of independent particles, without local fields or spin–orbit coupling. The free electrons' damping isn't calculated, but taken as 0.1 eV. The transitions between bands are smeared by 0.1 eV, and their lifetimes, which would smooth peaks and dips, are left out.", "A reflectance is a flat surface's at normal incidence, and the colour is that of its mirror reflection in daylight. They and ε are means over polarisations. The film is free-standing and has that mean ε, and the sunlight is AM1.5G. The sphere is far smaller than the wavelength, and a value for a range is a mean over photon energy. The dip is the lowest clear local minimum from 390 to 750 nm, and its place is only rough.", "These are the figures of the magnetic order that is given, and can change much with that order. The plasma energy and colour can be far off if the moments are false. Local fields would change ε most for light polarised perpendicular to its layers.", "The lowest plasmon is taken as the first energy at which ε₁ rises through zero with an ε₂ under 2, or under 5 if that zero is sharp. The strongest peak of energy loss can lie far higher. Over 8 eV ε₁ often grazes zero, so the plasmon can be many eV wide, and another zero could have counted. Its energy hasn't been tested against measurement."], "caution": "The crystal's structure or ground state is in some doubt; see the notes after the results.", "structure": {"cell": {"a": 3.94, "c": 21.07}, "sites": [["Ca", "3a", 0, 0, 0], ["Y", "3a", 0, 0, 0.1736], ["Ni", "3a", 0, 0, 0.4267], ["Ni", "3a", 0, 0, 0.7609]], "relaxed_in": "r²SCAN+rVV10", "starting_structure": "a calculated one from the Alexandria database"}, "values": {"unscreened_plasma_energy_of_free_electrons_eV": 3.19, "least_unscreened_plasma_energy_over_polarisations_eV": 2.96, "polarisation_of_plasmon_and_onset": "along c", "lowest_plasmon_eV": 10.11, "interband_onset_eV": null, "reflectance_percent": {"450 nm": 48, "550 nm": 46, "633 nm": 51, "650 nm": 52}, "permittivity_at_633_nm": {"ε1": -3.8, "ε2": 12}, "dip_in_reflectance": {"wavelength_nm": 540, "reflectance_percent": 46}, "interband_ε2": {"0.5 eV": 55, "0.75 eV": 35, "1 eV": 29, "1.25 eV": 24, "1.5 eV": 20, "2 eV": 12, "3 eV": 8.2, "5 eV": 3.5}, "plasmonic_quality_−ε1/ε2_at_633_nm": 0.31, "colour_CIELAB": {"L*": 75, "a*": 2, "b*": -1, "C*": 2}, "sunlight_absorbed_by_an_opaque_piece_percent": 43, "daylight_through_a_10_nm_film_percent": 35, "width_of_hyperbolic_range_eV": 0.0, "absorption_of_a_small_sphere_in_water_um2_per_um3": {"400 to 700 nm": 23, "700 to 1350 nm": 7.2}, "mean_interband_ε2_from_800_to_2500_nm": 31}, "ground_state": {"method": "r²SCAN+rVV10", "program": "dft", "energy_above_hull_meV_per_atom": 98, "magnetic_order": "ferromagnetic", "kind_of_order_is_decided_in_this_method": false}, "notes_on_the_results": {"notes": ["The free electrons' plasma energy is 3.19 eV (3.0 across c and 3.6 along c). The plasmon is given for light polarised along c, where the crystal conducts best. That polarisation's ε₁ first rises through zero at 1.94 eV, but with an ε₂ of 6.9 that is too damped to count as a plasmon. The lowest zero that is sharp, or has little loss, is the plasmon at 10.11 eV.", "For light polarised along c, the ε₂ of the transitions between bands is already over 1 at 0.3 eV, the lowest energy that is looked at, so no onset is given. A clear window, in which it stays under 1 just above the plasmon, is looked for only where the plasmon lies under 5 eV.", "At 633 nm, by axis, ε is −5.8 + 15i across c and 0.30 + 7.1i along c. Depending on the polarisation, it reflects 58% across c and 36% along c, a contrast of 22 points.", "The absorption of a small sphere of it in water has no strong, clear peak between 0.5 and 5 eV, but rises to 128 μm² per μm³ by 5 eV. The sphere's plasmon needs ε₁ near −3.5 and a small ε₂.", "From 2.61 eV to 4.12 eV, ε₁ is negative for one polarisation and positive for another, and that is the widest of several such stretches. But to count as hyperbolic it has to be larger in size than ε₂ in both, and no such range is 0.05 eV wide. Within that stretch it comes nearest at 2.84 eV, where ε is −5.1 + 10i across c and 0.91 + 7.6i along c.", "The remaining notes are on the crystal's structure and ground state.", "The magnetic order is undecided, since the lowest states are too close to rank with confidence. DFT often gives a metal weak moments that the real one lacks, so this one's may not be real."]}, "run_times": {"this_property": ["r²SCAN+rVV10 single point with independent-particle optics (4 atoms, 2,704 k-points, 1,352-point k-mesh for the optics, 78 bands, k·p interpolation between the k-points, spin-polarised): 64 s on 16 vCPUs (AMD EPYC)."]}}